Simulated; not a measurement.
{"material": "amorphous Y₀.₆Si₀.₄O₁.₇ on 4H-SiC", "family": "amorphous insulators on GaN and silicon carbide", "design": {"channel": "4H-SiC", "host": "Y", "guest": "Si", "share": 0.4, "nitrogen": 0}, "what": "one cell of amorphous Y₀.₆Si₀.₄O₁.₇", "formula": "Y24O68Si16", "method": "Quenched from the melt with the learned potential PET-MAD, which also gave the vibrations, and relaxed with its cell in r²SCAN (our DFT code). The gap with vibrations is from one snapshot, so its difference from the gap at rest is noisy. A gap is at Γ. It passes over one filled level for every 20 anions, and up to as many empty ones that are spread over fewer than ten atoms. The optical permittivity is from r²SCAN in VASP.", "check_against_measurements": {"summary": "Barriers for holes were compared with 18 photoemission values from three groups, mostly of simple oxides on GaN. A change of insulator within one group's values was 0.63 eV off, against 1.03 eV for predicting no change, but among the metal oxides alone it was hardly better than predicting no change. Barriers for electrons failed the same check (1.6 eV off, no better than no change), and oxynitrides, the interface's own dipole and the other properties are unchecked.", "properties": {"barrier for holes": {"bar": "missed, with an error in a change of 0.63 eV, where 0.5 was allowed and predicting no change gives 1.03", "least_change_taken_as_resolved": "0.65 eV"}}, "failed": {"barrier for electrons": "an error in a change of 1.63 eV, against a bar of 0.50 and 1.60 for predicting no change"}}, "known_limit": "Against 12 measured cases on GaN and SiC, ten of this method's conduction edges were within about 0.8 eV, as often high as low. MgO's was about 3 eV too low, and that of an oxide of Al and Ti 1.5 eV too high. So a change in the barrier for electrons between insulators was no better than predicting none.", "caveats": ["By our own rule, a cell is partly crystallised if its cations' strongest Bragg peak is over half a perfect crystal's. Glassy ones have 0.15 to 0.4 of it, and some lie between.", "The hybrid's gaps of these glasses can miss those of real films by about 2 eV either way. Silica's is 9.9 eV against a measured 8.9 (Afanas'ev and Stesmans, 2000), and MgO's barriers on GaN are 2.3 eV for holes and 0.1 for electrons, against a measured 1.2 and 2.8 (Supardan and colleagues, 2019)."], "quench_ps": 13.8, "partly_crystallised": false, "density_g_cm3": 4.123, "optical_permittivity_zz": 3.187, "gap_ev": {"r2scan": 4.96, "hse06": 6.013, "dielectric_dependent_pbe0": 7.358, "dielectric_dependent_pbe0_with_vibrations": 6.956}, "cations": {"Si": {"anions_around": 4.0, "median_bond_angstrom": 1.631}, "Y": {"anions_around": 6.833, "median_bond_angstrom": 2.335}}, "largest_force_left_ev_angstrom": 0.027, "structure_from_learned_potential": {"lattice_angstrom": [[11.405, 0.0, 0.0], [0.0, 11.405, 0.0], [0.0, 0.0, 11.405]], "sites_fractional": [["Y", 0.5363, 0.4591, 0.1292], ["O", 0.4889, 0.9802, 0.4405], ["O", 0.2244, 0.9903, 0.296], ["Y", 0.0091, 0.65, 0.3312], ["Si", 0.8571, 0.7174, 0.5507], ["Y", 0.2435, 0.5832, 0.9406], ["O", 0.8446, 0.3857, 0.0207], ["Y", 0.2792, 0.5032, 0.2456], ["Si", 0.4001, 0.7444, 0.1389], ["O", 0.1728, 0.192, 0.3971], ["Si", 0.1989, 0.8556, 0.2709], ["O", 0.1354, 0.7435, 0.9412], ["O", 0.3262, 0.4799, 0.5861], ["Si", 0.3239, 0.3266, 0.0438], ["Si", 0.5367, 0.1174, 0.4489], ["Si", 0.687, 0.2326, 0.6516], ["Y", 0.4481, 0.0725, 0.7262], ["O", 0.4231, 0.1995, 0.4211], ["Y", 0.701, 0.0562, 0.9236], ["O", 0.3828, 0.34, 0.1781], ["O", 0.0422, 0.5207, 0.9087], ["O", 0.1625, 0.6319, 0.6603], ["O", 0.4154, 0.3813, 0.9517], ["Y", 0.3453, 0.0092, 0.9963], ["O", 0.1012, 0.8491, 0.164], ["O", 0.443, 0.039, 0.1685], ["Si", 0.0413, 0.1255, 0.9338], ["O", 0.1066, 0.0382, 0.0208], ["O", 0.2327, 0.4472, 0.7904], ["O", 0.6768, 0.8231, 0.3505], ["O", 0.7481, 0.4927, 0.4067], ["O", 0.9384, 0.0555, 0.5215], ["O", 0.6245, 0.3379, 0.7242], ["O", 0.4609, 0.7403, 0.4816], ["Y", 0.8357, 0.1512, 0.3899], ["O", 0.918, 0.4976, 0.2454], ["O", 0.3009, 0.8842, 0.5392], ["O", 0.0911, 0.6257, 0.1361], ["O", 0.2185, 0.4243, 0.051], ["Si", 0.0659, 0.7495, 0.0647], ["O", 0.5987, 0.5749, 0.7622], ["O", 0.5342, 0.7653, 0.1799], ["O", 0.1281, 0.3483, 0.2416], ["Y", 0.3231, 0.1557, 0.2494], ["Y", 0.603, 0.9577, 0.2247], ["O", 0.8815, 0.4196, 0.7332], ["O", 0.8033, 0.6385, 0.887], ["Y", 0.7334, 0.7255, 0.0501], ["O", 0.8922, 0.812, 0.4468], ["Si", 0.4427, 0.8741, 0.5285], ["O", 0.3718, 0.6068, 0.1012], ["O", 0.9911, 0.1476, 0.2549], ["Si", 0.5363, 0.6361, 0.8781], ["O", 0.915, 0.0587, 0.911], ["O", 0.7891, 0.155, 0.0876], ["Y", 0.9743, 0.687, 0.832], ["O", 0.9409, 0.6081, 0.516], ["O", 0.7577, 0.1517, 0.7435], ["O", 0.7185, 0.6902, 0.5498], ["O", 0.5099, 0.0607, 0.8975], ["O", 0.9653, 0.3039, 0.4109], ["O", 0.8855, 0.779, 0.676], ["Si", 0.2032, 0.4972, 0.6587], ["O", 0.584, 0.1438, 0.5845], ["O", 0.7472, 0.3386, 0.227], ["O", 0.5125, 0.8944, 0.6509], ["O", 0.9361, 0.7873, 0.0176], ["O", 0.6404, 0.118, 0.3546], ["Y", 0.0223, 0.4296, 0.0881], ["Y", 0.8898, 0.4218, 0.5406], ["Y", 0.2823, 0.2787, 0.542], ["Y", 0.2657, 0.6912, 0.5016], ["O", 0.7251, 0.9232, 0.0722], ["O", 0.0849, 0.9433, 0.6844], ["Si", 0.8145, 0.8412, 0.3297], ["Y", 0.5983, 0.6414, 0.3782], ["O", 0.5822, 0.7677, 0.8969], ["Si", 0.0638, 0.2516, 0.3222], ["O", 0.1769, 0.5729, 0.3848], ["Si", 0.781, 0.4737, 0.2709], ["O", 0.0349, 0.262, 0.9709], ["O", 0.1298, 0.8089, 0.3884], ["O", 0.4018, 0.6114, 0.8453], ["Si", 0.7577, 0.2927, 0.0873], ["Y", 0.1213, 0.9992, 0.4793], ["O", 0.3502, 0.8269, 0.0388], ["Y", 0.4442, 0.4194, 0.761], ["O", 0.6945, 0.5645, 0.2002], ["O", 0.4608, 0.5285, 0.3086], ["O", 0.3879, 0.2528, 0.6924], ["O", 0.2214, 0.107, 0.6101], ["O", 0.7669, 0.2691, 0.5411], ["O", 0.8641, 0.752, 0.2323], ["O", 0.636, 0.3202, 0.0219], ["Y", 0.7378, 0.4559, 0.8602], ["O", 0.1104, 0.396, 0.6114], ["O", 0.2836, 0.0094, 0.8089], ["O", 0.2884, 0.1913, 0.0453], ["Y", 0.895, 0.0036, 0.7059], ["Y", 0.6653, 0.7784, 0.7209], ["Si", 0.1742, 0.0429, 0.7282], ["O", 0.5978, 0.565, 0.9857], ["O", 0.8321, 0.9759, 0.2894], ["O", 0.746, 0.9264, 0.7929], ["Y", 0.0471, 0.3613, 0.8045], ["O", 0.0913, 0.1435, 0.7956], ["O", 0.3094, 0.7654, 0.2556], ["Y", 0.9237, 0.9951, 0.1142]]}, "structure_after_r2scan": {"lattice_angstrom": [[11.527, 0.274, -0.203], [0.274, 10.898, 0.054], [-0.203, 0.054, 11.781]], "sites_fractional": [["Y", 0.5312, 0.451, 0.1226], ["O", 0.5065, 0.98, 0.4337], ["O", 0.228, 0.9902, 0.3065], ["Y", 0.0302, 0.6293, 0.3398], ["Si", 0.8517, 0.7142, 0.5584], ["Y", 0.2388, 0.5956, 0.9401], ["O", 0.8282, 0.3941, 0.02], ["Y", 0.2827, 0.5013, 0.2349], ["Si", 0.3973, 0.7444, 0.1328], ["O", 0.1661, 0.194, 0.4057], ["Si", 0.2033, 0.8528, 0.2757], ["O", 0.12, 0.7558, 0.9601], ["O", 0.3277, 0.481, 0.5976], ["Si", 0.3171, 0.3184, 0.0347], ["Si", 0.5263, 0.1315, 0.435], ["Si", 0.6743, 0.2204, 0.6452], ["Y", 0.4683, 0.0672, 0.7233], ["O", 0.4016, 0.2025, 0.4071], ["Y", 0.7243, 0.0485, 0.9171], ["O", 0.3782, 0.3323, 0.1647], ["O", 0.0314, 0.5364, 0.9134], ["O", 0.1695, 0.6536, 0.6326], ["O", 0.4076, 0.3678, 0.9463], ["Y", 0.3829, 0.0109, 0.9862], ["O", 0.1075, 0.8576, 0.1691], ["O", 0.4406, 0.0379, 0.1683], ["Si", 0.0132, 0.1356, 0.9175], ["O", 0.0268, 0.0236, 0.0043], ["O", 0.2241, 0.4694, 0.7885], ["O", 0.694, 0.7912, 0.3246], ["O", 0.7572, 0.4775, 0.3951], ["O", 0.9486, 0.0632, 0.515], ["O", 0.6288, 0.3257, 0.7327], ["O", 0.4783, 0.7348, 0.4732], ["Y", 0.8271, 0.1673, 0.3918], ["O", 0.9181, 0.5112, 0.233], ["O", 0.3219, 0.8897, 0.5365], ["O", 0.1088, 0.6205, 0.1514], ["O", 0.2114, 0.4234, 0.0397], ["Si", 0.0653, 0.7482, 0.0837], ["O", 0.5897, 0.5782, 0.7652], ["O", 0.5319, 0.7655, 0.1655], ["O", 0.122, 0.3332, 0.2323], ["Y", 0.308, 0.1537, 0.2413], ["Y", 0.6047, 0.9599, 0.2288], ["O", 0.8831, 0.4259, 0.7321], ["O", 0.7852, 0.6455, 0.8862], ["Y", 0.7076, 0.7224, 0.0502], ["O", 0.8411, 0.8466, 0.4896], ["Si", 0.4614, 0.8733, 0.5226], ["O", 0.3723, 0.6019, 0.0945], ["O", 0.9866, 0.1363, 0.2717], ["Si", 0.5258, 0.6418, 0.8757], ["O", 0.8987, 0.1253, 0.8334], ["O", 0.8159, 0.1468, 0.0689], ["Y", 0.9487, 0.7268, 0.863], ["O", 0.9394, 0.6159, 0.4999], ["O", 0.706, 0.092, 0.7125], ["O", 0.7251, 0.6595, 0.5695], ["O", 0.5343, 0.0576, 0.8916], ["O", 0.9629, 0.3208, 0.405], ["O", 0.8917, 0.7624, 0.6818], ["Si", 0.2005, 0.5121, 0.6556], ["O", 0.5624, 0.1728, 0.5642], ["O", 0.7821, 0.3202, 0.2253], ["O", 0.5363, 0.8888, 0.6412], ["O", 0.9261, 0.7688, 0.0569], ["O", 0.6266, 0.1463, 0.3473], ["Y", 0.0167, 0.4328, 0.08], ["Y", 0.8879, 0.4248, 0.5473], ["Y", 0.2767, 0.2829, 0.5423], ["Y", 0.2888, 0.6829, 0.4955], ["O", 0.719, 0.9221, 0.0813], ["O", 0.0869, 0.9518, 0.7017], ["Si", 0.8162, 0.8518, 0.3526], ["Y", 0.6041, 0.6228, 0.3729], ["O", 0.5722, 0.778, 0.8937], ["Si", 0.0578, 0.2504, 0.3251], ["O", 0.2019, 0.5485, 0.3882], ["Si", 0.7919, 0.4664, 0.2635], ["O", 0.0225, 0.2731, 0.9672], ["O", 0.1465, 0.7975, 0.3896], ["O", 0.3932, 0.6188, 0.8454], ["Si", 0.765, 0.285, 0.087], ["Y", 0.1311, 0.0035, 0.4863], ["O", 0.3407, 0.829, 0.0335], ["Y", 0.4393, 0.4154, 0.7653], ["O", 0.6918, 0.5525, 0.1948], ["O", 0.4665, 0.52, 0.2975], ["O", 0.3854, 0.2498, 0.6937], ["O", 0.2109, 0.1162, 0.6197], ["O", 0.771, 0.262, 0.5582], ["O", 0.923, 0.7945, 0.286], ["O", 0.6311, 0.2963, 0.0484], ["Y", 0.7428, 0.4559, 0.8506], ["O", 0.109, 0.4078, 0.6131], ["O", 0.3052, 0.0054, 0.8035], ["O", 0.2789, 0.1786, 0.0368], ["Y", 0.8947, 0.9956, 0.6834], ["Y", 0.6825, 0.7649, 0.7369], ["Si", 0.1829, 0.0488, 0.7399], ["O", 0.5885, 0.5622, 0.981], ["O", 0.7975, 0.9914, 0.304], ["O", 0.8006, 0.8913, 0.8318], ["Y", 0.0535, 0.374, 0.8062], ["O", 0.1179, 0.1523, 0.8207], ["O", 0.3148, 0.7596, 0.2489], ["Y", 0.9203, 0.9832, 0.1478]]}, "run_times": ["r²SCAN and HSE06 on the channel's crystal in our DFT code (8 atoms): 8 s on 16 vCPUs (Intel Xeon).", "melt, quench and vibrations of the glass with PET-MAD, 6 runs (108 atoms): 786 to 2,354 s each on 4 vCPUs (AMD EPYC, Intel Xeon).", "r²SCAN relaxation of the glass in our DFT code, 6 runs (108 atoms): 112 to 362 s each on 16 vCPUs (AMD EPYC, Intel Xeon).", "levels of the glass in our DFT code, once with HSE06 and twice with dielectric-dependent PBE0, 6 runs (108 atoms): 221 to 355 s each on 16 vCPUs (AMD EPYC, Intel Xeon).", "melt and quench of the insulator on the channel with PET-MAD, 10 runs (280 atoms): 1,145 to 2,139 s each on 16 vCPUs (AMD EPYC, Intel Xeon).", "r²SCAN relaxation of the stack in our DFT code, 10 runs (376 atoms): 181 to 586 s each on 16 vCPUs (AMD EPYC, Intel Xeon)."]}